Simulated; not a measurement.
{"formula": "Sr3Ca2Bi4", "space_group": "P2_1/c", "property": "spin–orbit splittings at the band edges", "method": {"name": "r²SCAN with spin–orbit coupling", "program": "dft", "known_error": "In our tests on 11 semiconductors with no atom heavier than tellurium, r²SCAN's split-off energies were typically 5% under the measured ones (in Carrier and Wei, arXiv:cond-mat/0403409), while its gaps are usually too narrow, and its spin splittings have had only one test against measurement (Sakano et al., arXiv:1205.3005)."}, "notes": ["The bands, and so the gap, were made self-consistent with spin–orbit coupling, with no atom moved.", "The crystal has an inversion, which with time reversal keeps every level twofold, so no band's spins are split.", "Coordinates of k are in the reciprocal axes of the conventional cell.", "The remaining notes are on the crystal's structure and ground state.", "The ground state's two gaps alone don't show whether spin–orbit coupling has inverted the bands.", "Without spin–orbit coupling, the gap in r²SCAN+rVV10 of a compound of Pb, Bi or Po can be far wider than the real one, as it is in PbTe and Bi₂Te₃."], "caution": "Some of these results are doubtful; see the notes after them.", "structure": {"cell": {"a": 9.176, "b": 8.692, "c": 8.51, "beta": 112.67}, "sites": [["Sr", "2a", 0, 0, 0], ["Sr", "4e", 0.3253, 0.1899, 0.4507], ["Ca", "4e", 0.2774, 0.6481, 0.2765], ["Bi", "4e", 0.0093, 0.1283, 0.6248], ["Bi", "4e", 0.407, 0.5456, 0.6783]], "relaxed_in": "r²SCAN+rVV10", "starting_structure": "a guess, made by putting other elements into another crystal's structure, and relaxing or resizing it with learned potentials"}, "values": {"r²SCAN_gap_without_the_coupling_eV": 0.15, "r²SCAN_gap_with_the_coupling_eV": 0.09, "valence_top_at": "near k = (0, 0.02, 0.35)", "conduction_bottom_at": "near k = (0.19, 0.4, −0.06)", "valence_spin_splitting_meV": 0, "valence_spin_splitting_coefficient_α_eV_Å": 0, "conduction_spin_splitting_meV": 0, "conduction_spin_splitting_coefficient_α_eV_Å": 0}, "ground_state": {"method": "r²SCAN+rVV10", "program": "dft", "energy_above_hull_meV_per_atom": 5, "magnetic_order": "none"}, "notes_on_the_results": {"notes": ["In so narrow a gap the coupling may have inverted the bands, which this calculation doesn't check.", "Without the coupling, neither edge is a threefold level that lies clear of the other bands, so no split-off energy is given."]}, "run_times": {"this_property": ["r²SCAN single point (18 atoms, 16 k-points): 15 s on 4 vCPUs (AMD EPYC).", "r²SCAN single point (18 atoms, 72 k-points): 12 s on 16 vCPUs (Intel Xeon).", "r²SCAN single point with band energies, 5 runs (18 atoms, 40 k-points): from 10 s (bands at 21 k-points) to 29 s (bands at 100 k-points) on 16 vCPUs (AMD EPYC), summing to 93 s.", "r²SCAN+SOC single point with band energies (18 atoms, 24 k-points, with a search for the band edges over many further k-points): 43 s on 16 vCPUs (AMD EPYC).", "Together these used 40 vCPU-minutes."]}}